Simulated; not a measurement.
{"property": "capture of carriers at a defect's level", "host": "α-Al₂O₃", "formula": "Al2O3", "space_group": "R-3c", "defect": "Zn on a site of Al next to an interstitial H", "symbol": "Zn_Al–H_i", "level": "(+1/0)", "series": ["Capture at the levels of Zn_Al–H_i in α-Al₂O₃", "Capture at the (+1/0) level of Zn_Al in α-Al₂O₃, alone and with a neighbouring defect", "Capture at the (+1/0) level of H_i in α-Al₂O₃, alone and with a neighbouring defect"], "method": "Every value is calculated by DFT, and not measured, in our plane-wave PAW DFT code. Each is under its method's name: the screened hybrid HSE06; DD-r²SCAN, which is r²SCAN with a share of 1/ε∞ = 0.322 of unscreened exact exchange; the middle-range hybrid HISS; or plain r²SCAN, whose gap is too narrow. The cell has 190 sites, on r²SCAN's lattice, with one mean-value k-point and smooth cutoffs centred on 510 eV (HSE06 and HISS) and 540 eV (DD-r²SCAN and r²SCAN). Each charge's start came from a search of many sites, shapes and spins in r²SCAN and HSE06, on an earlier build. HSE06 relaxed those starts. To find two states that a downhill path joins, one charge's structure is then given the other charge and relaxed. Each method relaxed both states at those spins, and followed each along the line through the minima, with closed shells kept unpolarised. Lower electronic states were searched for at both minima's structures, and not at the other points. The points take a looser SCF tolerance than the default, which moved a test's energy by under 0.2 meV. Where the carrier leaves its orbital on the defect, the difference of the two curves is extended as a straight line. Levels have Kumagai and Oba's correction (Phys. Rev. B 89, 195205), and count from that method's own band edges. The ions beyond the cell are added, as a second vibration that a point charge displaces, to the relaxation energies, Huang–Rhys factors, light, barriers and cross-sections. Cross-sections follow Alkauskas, Yan and Van de Walle (Phys. Rev. B 90, 075202), on each method's anharmonic curves. All take HSE06's electron–phonon coupling with the bands within 26 meV of the edge, uncorrected for the cell's charge, and a point charge's Sommerfeld factor at HSE06's harmonic mean mass. That analysis is by our own code. There is no spin–orbit coupling, dispersion term, vibrational entropy or narrowing of the gap by vibrations.", "lab_check": {"result": "This kind missed most of the marks that were set before it was compared with measurements. Only its levels passed. The figures are HSE06's, mostly for Si, Ge and GaN, and no gate oxide or silicon nitride was checked.", "levels": "Passed in HSE06 and DD-r²SCAN, and missed in the other two. 55 of 57 were found, and missed by 0.13 eV on average (10% of the gap), and by up to 0.67. DD-r²SCAN's missed by 0.13, HISS's by 0.18 and r²SCAN's by 0.28. Differences within a host missed by 0.14 eV, which is 90% of their mean size, though those over 0.2 eV had the right sign in 93% of pairs. The only three in oxides (Ga₂O₃ and ZnO) were all about 0.4 eV too shallow (34 to 71% of their depth). HSE06's gaps of GaN and AlN are 8% too narrow, and the other hybrids' 5 to 16% too wide. Oxides' gaps may be further off.", "relaxation_energies": "Missed. 20 were too large by 0.17 eV on average (53% of the measured mean), as an offset and not a factor, and the other hybrids' were larger still. In GaN about 0.07 eV of that comes from how the measured ones are defined. Changes within a host were good to 28%, and those over 0.1 eV had the right sign in 96% of pairs. Ten phonon energies were 37% too low, largely as they leave out the ions beyond the cell.", "light": "Missed. All 16 energies were too low, by 0.45 eV on average (17%; DD-r²SCAN's missed by 12% and HISS's by 11%) and by up to 1.3 in ZnO, though changes over 0.2 eV within a host all had the right sign. Ten widths in GaN were within 11% on average, but their order was unreliable.", "cross_sections": "Missed badly. 30 of 44 got a value. The 16 that release under three times their relaxation energy were off by a median factor of 10, and by up to 10⁵. The other 14 were off by a median factor of about 6,000, and by up to 10¹⁰ or more, nearly all too low, as were all 7 at attractive centres.", "barriers": "Missed. The cross-sections' own had a value for only 11, which missed by 0.02 eV on average, or as much as their size. Of the 16 classical barriers on the curves, 8 were under 0.1 eV, and the rest were 0.12 to 2.3 eV. So a high barrier or a small cross-section here doesn't show that the real capture is slow."}, "known_error": "A random sample, of 69 levels of 25 defects, was repeated in HSE06 in a cell about twice as large, at one k-point. In gaps over 2 eV the levels moved by 0.3% of the gap on average, the relaxation energies by 1.5% of their mean and the barriers by 5% of theirs. In narrower gaps those were 1.3%, 7% and 27%, the last mostly in a few cases. Cross-sections typically moved under twofold, but at worst by over 10⁵ (in Ge). By the later, fuller set of those repeats, about one in nine distances between the minima, and one in seven Huang–Rhys factors, moved by 10% or more. Searching 26 crossings in all coordinates changed their barriers by about 20% of their mean, and lowered 5 by over 0.1 eV. In a small cell, VASP's HSE06 repeated 172 sums of the two relaxation energies to 0.3% of their mean in the wider gaps, and to 0.5% in the narrower. In one more it ended in another electronic state, and was 55% higher. A barrier that rests on an extended curve is rough. Searching 61 defects again, with three times the random moves, found a lower state at 7 of their 183 stable charges (4%).", "definitions": "Q is the mass-weighted distance along the straight line from the higher charge's minimum (x = 0) to the lower's (x = 1). A charge's relaxation energy is its energy at the other's structure above its own minimum. Its phonon energy is from the cell's curvature along Q about that minimum, and its Huang–Rhys factor counts the phonons in its relaxation. A barrier on the curves is the least classical energy at which the two states meet, with the carrier at its band's edge. Tunnelling or a crossing off the line can make a real activation energy far lower, and a repulsive centre's field adds to it. Marcus's is (released − λ)²/4λ, for the mean relaxation energy λ, where the two are within twofold. A capture is inverted if it releases more than the final charge's relaxation energy. Light's energies are vertical ones, between the level and that band's edge. They're given where they lie in the gap and both charges keep the carrier on the defect, and don't show that it glows. A width is at half height, for a Gaussian. It takes one vibration along the line for all those in the cell, and so is narrower than they would give wherever soft and stiff ones both take part. A cross-section is for direct capture by many phonons alone, into one final structure, and is the coefficient over √(3kT/m), with the density-of-states mass. It leaves out capture through excited or hydrogen-like states, other vibrations, Auger capture and light, so a real one can be far larger. The carrier is taken to be in its band, though many oxides trap holes by themselves. A host's atom between the sites, with an empty site beside it, has sometimes just swung aside by about 1 Å, with its bonds whole. A small v is a vacancy.", "notes_with_values_in_HSE06_unless_they_name_another_method": ["Some of these results are doubtful; see the notes after them."], "band_gap_eV": {"HSE06": 8.11, "DD-r²SCAN": 10.15, "HISS": 9.45, "r²SCAN": 7.15}, "level_above_valence_band_eV": {"HSE06": 0.56, "DD-r²SCAN": 1.58, "HISS": 1.05, "r²SCAN": 0.19}, "distance_between_the_minima_u½Å": {"HSE06": 2.0, "DD-r²SCAN": 2.47, "HISS": 2.57, "r²SCAN": 1.39}, "longest_move_of_an_atom_Å": {"HSE06": 0.16, "DD-r²SCAN": 0.23, "HISS": 0.25, "r²SCAN": 0.14}, "part_of_each_relaxation_energy_from_ions_beyond_the_cell_eV": 0.39, "states": [{"charge": 1, "net_spin_μB": 1, "structure_in_HSE06": "One H lies between the sites, with 1 O at 0.98 Å. One Zn lies 0.49 Å from a 6-fold site of Al, with 4 O at 1.83 to 2.22 Å and 1 H at 2.03 Å. Those two atoms are 2.03 Å apart.", "relaxation_is_a_rough_one_from_an_extended_curve_in": "r²SCAN", "relaxation_energy_eV": {"HSE06": 0.86, "DD-r²SCAN": 1.34, "HISS": 1.29, "r²SCAN": 0.66}, "phonon_energy_meV": {"HSE06": 41, "DD-r²SCAN": 39, "HISS": 38, "r²SCAN": 34}, "Huang_Rhys_factor": {"HSE06": 15.0, "DD-r²SCAN": 28.0, "HISS": 27.0, "r²SCAN": 11.0}}, {"charge": 0, "net_spin_μB": 0, "structure_in_HSE06": "One H lies between the sites, with 1 O at 0.98 Å. One Zn lies 0.35 Å from a 6-fold site of Al, with 6 O at 1.85 to 2.40 Å and 1 H at 2.01 Å. Those two atoms are 2.01 Å apart.", "relaxation_energy_eV": {"HSE06": 1.47, "DD-r²SCAN": 1.71, "HISS": 1.71, "r²SCAN": 0.76}, "phonon_energy_meV": {"HSE06": 49, "DD-r²SCAN": 44, "HISS": 43, "r²SCAN": 40}, "Huang_Rhys_factor": {"HSE06": 26.0, "DD-r²SCAN": 33.0, "HISS": 34.0, "r²SCAN": 13.0}}], "electron_capture": {"reaction": "Zn_Al–H_i(+1) + e⁻ → Zn_Al–H_i(0)", "centre": "attractive", "energy_released_eV": {"HSE06": 7.55, "DD-r²SCAN": 8.57, "HISS": 8.39, "r²SCAN": 6.96}, "barrier_on_the_curves_eV": {"HSE06": "over 2.5", "DD-r²SCAN": "over 2.5", "HISS": "over 2.5", "r²SCAN": "over 2.5"}, "Marcus's_barrier_eV": {"HSE06": "over 2.5", "DD-r²SCAN": "over 2.5", "HISS": "over 2.5", "r²SCAN": "over 2.5"}, "emitted_light_eV": {"HSE06": 6.08, "DD-r²SCAN": 6.86, "HISS": 6.68, "r²SCAN": 6.2}, "its_width_at_0_K_eV": {"HSE06": 0.75, "DD-r²SCAN": 0.74, "HISS": 0.73, "r²SCAN": 0.58}, "absorbed_light_that_frees_the_carrier_eV": {"DD-r²SCAN": 9.91}, "doubts_on_the_cross_section": "In HSE06 the capture releases over three times its relaxation energy, where one vibration gives far too little, and other routes usually take over. An attractive centre often captures much faster through its hydrogen-like states.", "direct_multiphonon_cross_section_at_300_K_cm²": {"HSE06": "under 1e-24", "DD-r²SCAN": "under 1e-24", "HISS": "under 1e-24"}, "in_HSE06": {"coupling_eV_per_u½Å": 0.028, "coupling_taken_at": "Zn_Al–H_i(0)", "Sommerfeld_factor_at_300_K": 10.0}}, "hole_capture": {"reaction": "Zn_Al–H_i(0) + h⁺ → Zn_Al–H_i(+1)", "centre": "neutral", "energy_released_eV": {"HSE06": 0.56, "DD-r²SCAN": 1.58, "HISS": 1.05, "r²SCAN": 0.19}, "barrier_rests_on_an_extended_curve_in": "DD-r²SCAN, HISS and r²SCAN", "barrier_on_the_curves_eV": {"HSE06": 0.05, "DD-r²SCAN": 0.0, "HISS": 0.03, "r²SCAN": 0.09}, "Marcus's_barrier_eV": {"HSE06": 0.08, "DD-r²SCAN": 0.0, "HISS": 0.03, "r²SCAN": 0.1}, "emitted_light_eV": {"DD-r²SCAN": 0.24}, "absorbed_light_that_frees_the_carrier_eV": {"HSE06": 2.03, "DD-r²SCAN": 3.29, "HISS": 2.76, "r²SCAN": 0.95}, "direct_multiphonon_cross_section_at_300_K_cm²": {"HSE06": 1.2e-15, "DD-r²SCAN": 3e-15, "HISS": 1.5e-15}, "its_range_among_the_hybrids_in_decades": 0.4, "in_HSE06": {"coupling_eV_per_u½Å": 0.014, "coupling_taken_at": "Zn_Al–H_i(+1)", "Sommerfeld_factor_at_300_K": 1.0, "coefficient_at_300_K_cm³_per_s": 9.7e-09, "cross_section_cm²": {"150 K": 1.7e-15, "450 K": 1e-15}, "its_activation_energy_near_300_K_eV": -0.01}}, "agreement_between_methods": {"the_level_lies": {"in the gap's lower half": "HSE06, DD-r²SCAN, HISS and r²SCAN"}, "the_lower_barrier_on_the_curves_is": {"the hole's": "HSE06, DD-r²SCAN, HISS and r²SCAN"}, "the_electron's_capture_is": {"inverted": "HSE06, DD-r²SCAN, HISS and r²SCAN"}, "the_hole's_capture_is": {"not inverted": "HSE06, HISS and r²SCAN", "inverted": "DD-r²SCAN"}, "range_of_λ_among_the_hybrids_as_percent_of_its_mean": 25}, "atoms_in_HSE06": {"orbital_that_takes_the_carrier": "By Löwdin's projections at x = 0.5 and one k-point, which can make like atoms differ, it has 54% on O8 (mostly p), 14% on O10 (mostly p) and 6% on O5 (mostly p), and 5% on the half of the atoms that is furthest from the defect.", "bonds_and_near_distances_that_change_most_Å_from_+1_to_0": ["O8–Zn1 2.596 → 2.281", "O8–O10 2.44 → 2.67", "Al3–O8 1.933 → 1.826", "Al3–O9 1.902 → 2.004", "Al4–O8 1.982 → 1.883", "Al5–O11 1.867 → 1.965", "Al6–O10 2.040 → 1.956"], "columns": "atom | place at x = 0, in Å from the defect's middle | move to x = 1, in Å | moments at x = 0 and 1, in μB | Bader charges likewise", "nearest_atoms": ["H1 | 0.78 -0.41 0.51 | 0.05 0.01 -0.02 | 0.00 0.00 | 0.61 0.61", "Zn1 | -0.78 0.41 -0.51 | -0.04 -0.05 0.15 | 0.01 0.00 | 1.35 1.36", "O1 | 0.90 0.20 1.28 | 0.03 0.01 -0.01 | 0.00 0.00 | -1.52 -1.52", "O2 | 0.12 -1.27 -0.82 | 0.02 0.00 -0.03 | 0.01 0.00 | -1.59 -1.62", "O3 | -2.57 0.38 -0.91 | -0.01 0.03 -0.03 | 0.01 0.00 | -1.61 -1.62", "O4 | 0.35 1.81 -0.93 | -0.02 -0.04 0.01 | 0.00 0.00 | -1.61 -1.63", "Al1 | 1.78 -1.17 2.23 | 0.00 0.00 0.01 | 0.00 0.00 | 2.59 2.59", "O5 | -1.43 1.48 1.32 | -0.01 0.07 0.00 | 0.04 0.00 | -1.65 -1.67", "O6 | 2.42 0.39 -0.88 | 0.01 0.00 -0.01 | 0.00 0.00 | -1.72 -1.72", "O7 | 0.98 -2.58 1.30 | 0.01 0.00 0.00 | 0.00 0.00 | -1.72 -1.72", "Al2 | 1.75 1.72 0.38 | -0.01 0.00 -0.01 | 0.00 0.00 | 2.59 2.59", "O8 | -1.45 -1.14 1.46 | 0.03 0.11 -0.11 | 0.66 0.00 | -1.12 -1.68", "Al3 | -0.65 -2.55 0.40 | -0.04 0.10 0.06 | 0.01 0.00 | 2.59 2.59", "Al4 | -0.73 0.29 2.62 | -0.02 -0.04 -0.07 | 0.01 0.00 | 2.59 2.59", "O9 | 0.06 -3.75 -0.89 | -0.01 0.01 0.01 | 0.00 0.00 | -1.73 -1.72", "Al5 | -3.20 -1.10 2.17 | 0.12 -0.01 -0.05 | 0.01 0.00 | 2.59 2.59", "O10 | -2.31 -2.35 3.40 | -0.04 -0.02 0.06 | 0.16 0.00 | -1.60 -1.73", "O11 | -4.55 -1.09 3.46 | 0.02 -0.01 -0.02 | 0.00 0.00 | -1.73 -1.73", "Al6 | -3.07 -1.07 4.80 | 0.00 -0.03 -0.04 | 0.00 0.00 | 2.59 2.59"]}, "curves_in_HSE06": {"columns": "x | Q in u½Å | the cell's energy in eV above its own minimum, of Zn_Al–H_i(+1) | of Zn_Al–H_i(0). Brackets mark a point that the curve leaves out, as one charge's electrons are changing their state there or before it, and a dash one that wasn't obtained.", "points": ["-1.69 | -3.38 | 2.607 | 7.534", "-1.26 | -2.51 | 1.406 | 5.310", "-0.84 | -1.67 | 0.610 | 3.546", "-0.44 | -0.87 | 0.161 | 2.192", "0.00 | 0.00 | 0.000 | 1.078", "0.25 | 0.50 | 0.048 | 0.613", "0.50 | 1.00 | 0.174 | 0.276", "0.75 | 1.50 | 0.334 | 0.070", "1.00 | 2.00 | 0.469 | 0.000", "1.35 | 2.70 | (0.697) | 0.147", "1.71 | 3.42 | (1.182) | 0.613", "2.06 | 4.12 | (1.987) | 1.419", "2.42 | 4.82 | – | 2.630"]}, "host_crystal": {"primitive_cell_Å": ["-4.7596 0.0000 0.0000", "2.3798 -4.1219 0.0000", "-2.3798 1.3740 4.3321"], "supercell_matrix": [[-2, -3, -1], [0, 2, -1], [3, 0, -1]], "nearest_image_Å": 12.7, "means_over_directions_in_r²SCAN": {"optical_permittivity": 3.1, "static_permittivity": 10.1, "mean_longitudinal_optical_phonon_meV": 108}, "masses_of_one_band_and_valley_in_HSE06": {"electron": {"density_of_states": 0.38, "harmonic_mean": 0.38}, "hole": {"density_of_states": 2.1, "harmonic_mean": 0.9}}}, "notes_on_the_results": {"notes_with_values_in_HSE06_unless_they_name_another_method": ["In DD-r²SCAN and HISS the carrier changes its orbital on the defect between the minima. The curves keep to one orbital, so barriers beyond that change are less sure.", "In r²SCAN an atom ended over 0.25 Å from its start, so the values are for another structure than HSE06's."]}, "run_times": ["HSE06 relaxation and search for lower electronic states in our DFT code, 3 runs (191 atoms): 21 to 27 s each on one H100.", "HSE06 in our DFT code: both charges' relaxations, the points of both curves, and the searches for lower electronic states (191 atoms): 155 s on one H100.", "HSE06 relaxation of the perfect supercell, and band edges in the primitive cell, in our DFT code (190 atoms): 22 s on one H200.", "HSE06 electron–phonon couplings with the band edges in our DFT code (191 atoms): 112 s on one H100.", "DD-r²SCAN in our DFT code: both charges' relaxations, the points of both curves, and the searches for lower electronic states (191 atoms): 226 s on one H100.", "DD-r²SCAN relaxation of the perfect supercell, and band edges in the primitive cell, in our DFT code (190 atoms): 14 s on one H200.", "HISS in our DFT code: both charges' relaxations, the points of both curves, and the searches for lower electronic states (191 atoms): 227 s on one H100.", "HISS relaxation of the perfect supercell, and band edges in the primitive cell, in our DFT code (190 atoms): 28 s on one H200.", "r²SCAN in our DFT code: both charges' relaxations, the points of both curves, and the searches for lower electronic states (191 atoms): 692 s on 32 vCPUs (AMD EPYC 9755).", "r²SCAN relaxation of the perfect supercell, and band edges in the primitive cell, in our DFT code (190 atoms): 12 s on 32 vCPUs (AMD EPYC)."]}